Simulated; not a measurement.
{"formula": "DyCu3Fe4O12", "space_group": "Im-3", "property": "refractive index and optical absorption", "method": {"name": "r²SCAN+U by independent particles, moved to HSE06's gap, without excitons, local fields, phonons or spin–orbit coupling", "program": "our DFT code", "known_error": "We have no test on magnets or with 4f electrons held in the core, and in our tests on 54 other crystals with direct gaps over 1.2 eV, it missed the refractive index measured below the gap by 3% on average."}, "notes": ["The onsets share the error of HSE06's gap. In our tests on 44 magnetic insulators of 3d metals, HSE06 missed the measured gap, mostly an edge of absorption, by 0.7 eV on average, and was usually too wide.", "The remaining notes are on the crystal's structure and ground state.", "The measured crystal that matches it was made under high pressure, and may be only metastable at normal pressure.", "Dy is calculated as trivalent, with its 4f electrons held in the core, so their moment and levels are left out. Its PAW file is pslibrary's, regenerated with an added f projector that was set by agreement with VASP.", "r²SCAN binds monovalent Cu in oxides too weakly against divalent Cu and the metal, by about 0.1 eV for each Cu atom in our test against measurement. So it makes Cu₂O unstable against CuO and Cu, though the real one is stable.", "In our tests on oxides, the gap in r²SCAN with a U missed measured ones by 0.5 eV on average, and was about as often too wide as too narrow.", "r²SCAN+U can choose the wrong magnetic order, or give one to a crystal that really has none."], "caution": "Some of these results are doubtful; see the notes after them.", "values": {"refractive_index_at_long_wavelengths": 2.83, "electronic_permittivity": 8.03, "refractive_index_at_589_nm": 4.08, "abbe_number": null, "onset_of_direct_absorption_at_1_per_μm_eV": 2.06, "onset_above_band_gap_eV": 0.0, "onset_of_direct_absorption_at_10_per_μm_eV": 2.19, "direct_absorption_at_589_nm_per_μm": 3.3, "efficiency_of_an_ideal_solar_cell_0.5_μm_thick_by_direct_absorption_percent": 21.3}, "structure": {"cell": {"a": 7.361}, "sites": [["Dy", "2a", 0, 0, 0], ["Cu", "6b", 0, 0.5, 0.5], ["Fe", "8c", 0.25, 0.25, 0.25], ["O", "24g", 0, 0.1646, 0.3082]], "relaxed_in": "r²SCAN+U (U = 2.5 eV on Fe)", "starting_structure": "a measured one from the Crystallography Open Database"}, "ground_state": {"method": "r²SCAN+U", "program": "our DFT code", "energy_above_hull_meV_per_atom": 24, "magnetic_order_without_4f_moments": "antiferromagnetic"}, "notes_on_the_results": {"notes": ["Every transition is moved up by 1.09 eV, which makes the least direct gap 2.06 eV, as in HSE06. That is also its band gap.", "The transition across r²SCAN+U's least direct gap is weak: its Kane energy 2|p|²/m is 0.16 eV, as a mean over polarisations. Several states lie at each end, and the Kane energy is summed over those at one end. The first transition at that point whose mean Kane energy is 1 eV or more lies 0.25 eV higher.", "Up to 9 eV, the mean ε₂, smoothed, has peaks of 15 at 2.4 eV, 7.6 at 4.2 eV and 11 at 5.3 eV.", "Light of 589 nm lies above the direct gap, so the index there is the real part of a complex one, which we haven't tested and which can change fast with the wavelength. The index doesn't rise from 656 nm to 486, where it is 3.48 and 3.02, so it has no Abbe number.", "Sunlight (AM1.5G) offers 13.4 mA/cm² above the band gap of 2.06 eV, of which a film 500 nm thick on a mirror, with no reflection at its front, absorbs 13.2. With only the radiative loss of a perfect absorber with that gap, a film's efficiency would be 21.3%. That is as uncertain as the absorption near the edge.", "The shift exceeds the gap that it corrects, so the strength of the absorption near the edge is uncertain. Where that absorption is strong, the index is uncertain too, even at long wavelengths. In a magnet one shift for all transitions is crude, and those within an ion's own shell, which colour many such crystals, are missing. The 4f electrons of Dy are held in the core, so every transition from or to them is missing, and the real crystal can absorb light below these onsets."]}, "run_times": {"this_property": ["Our DFT code, HSE06 single point with band energies (40 atoms, 3×3×3 k-mesh, bands at 4 k-points, spin-polarised): 5.3 min on 32 vCPUs (AMD EPYC).", "Our DFT code, r²SCAN+U single point with independent-particle optics, 2 runs (40 atoms, 5×5×5 k-mesh, spin-polarised): 35 s (1 k-point for the optics, 99 empty bands) and 13 min (147 empty bands) on 16 vCPUs (AMD EPYC).", "Together these used 6.6 vCPU-hours."]}}